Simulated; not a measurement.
{"formula": "MgO", "space_group": "Fm-3m", "property": "large polarons", "method": {"name": "r²SCAN, by Fröhlich's model and Feynman's solution of it, from the band masses, the Born charges and the vibrations at Γ", "program": "dft", "known_error": "In our tests on six simple semiconductors and halides, the electrons' coupling lay within 20% of the value that follows from measurements in five (listed by Devreese, arXiv:cond-mat/0004497) and was half of it in CuCl (whose measured phonon we took from memory), and holes, edges of d or f bands and compounds of Pb, Bi or Po weren't tested."}, "notes": ["Masses are in electron masses, at the polar phonons' energy from each band edge, and α is the Fröhlich coupling. The model leaves out short-range forces, which can trap a carrier whatever its α.", "The remaining notes are on the crystal's structure and ground state.", "The gap in r²SCAN is typically 20 to 30% too narrow, by our tests."], "caution": "Some of these results are doubtful; see the notes after them.", "structure": {"cell": {"a": 4.204}, "sites": [["Mg", "4a", 0, 0, 0], ["O", "4b", 0.5, 0.5, 0.5]], "relaxed_in": "r²SCAN", "starting_structure": "a measured one from the Crystallography Open Database"}, "values": {"electron_frohlich_coupling": 1.74, "electron_polaron_binding_meV": 159, "electron_polaron_mass_m_e": 0.51, "hole_frohlich_coupling": 3.89, "hole_polaron_binding_meV": 367, "hole_polaron_mass_m_e": 5.9, "mean_longitudinal_polar_phonon_meV": 89}, "ground_state": {"method": "r²SCAN", "program": "dft", "energy_above_hull_meV_per_atom": 0, "magnetic_order": "none"}, "notes_on_the_results": {"notes": ["ε∞ is 3.00 and ε₀ is 9.76, and 1/ε∞ − 1/ε₀, as a mean over directions, is 0.231. The longitudinal polar modes that screen most lie at about 89 meV.", "Electrons, at Γ: the conductivity mass is 0.37, and α uses ⟨√m⟩² = 0.37. Summed over the polar modes, α is 1.74, and with a mean phonon of 89 meV the length √(ħ/2mω) is 10.7 Å. The polaron is bound by 159 meV, and its mass is 0.51.", "Holes, at Γ: the conductivity mass is 2.3, and α uses ⟨√m⟩² = 1.9, over 3 bands. Summed over the polar modes, α is 3.89, and with a mean phonon of 89 meV the length √(ħ/2mω) is 4.8 Å. The polaron is bound by 367 meV, and its mass is 5.9. The bands' mixing, which is left out, would make the polaron heavier. By direction and band, the masses run from about 0.37 to 5.1 or more, so one mass stands for them only roughly. So heavy a carrier, with so short a length, may really be a small polaron, which this model doesn't describe.", "The remaining notes are on the crystal's structure and ground state.", "Learned potentials relaxed some other structures of this formula and put them higher, and DFT didn't calculate them, so one may still be lower."]}, "run_times": {"this_property": ["r²SCAN DFPT Γ-point phonons, permittivity and Born charges with their ground state (2 atoms, 8×8×8 k-mesh, 8×8×8 k-mesh for the field's response in a reduced basis): 12 s on 4 vCPUs (Intel Xeon).", "r²SCAN single point with band energies (2 atoms, 8×8×8 k-mesh, bands at 49 k-points): 2 s on 4 vCPUs (AMD EPYC).", "Together these used 56 vCPU-seconds."]}}